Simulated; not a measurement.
{"formula": "Ta7Ru6B8", "space_group": "P6/m", "property": "optical response and colour of a metal", "method": {"name": "r²SCAN", "program": "dft", "known_error": "In our tests on 21 metals, its reflectance near 633 nm missed the measured one by 4 percentage points in the median, but by 19 to 28 in copper, TiN and AuAl₂, and in an earlier test by 38 in VN."}, "notes": ["The spectrum is that of independent particles, without local fields or spin–orbit coupling. The free electrons' damping isn't calculated, but taken as 0.1 eV. The transitions between bands are smeared by 0.1 eV, and their lifetimes, which would smooth peaks and dips, are left out.", "A reflectance is a flat surface's at normal incidence, and the colour is that of its mirror reflection in daylight. They and ε are means over polarisations. The film is free-standing and has that mean ε, and the sunlight is AM1.5G. The sphere is far smaller than the wavelength, and a value for a range is a mean over photon energy.", "The lowest plasmon is taken as the first energy at which ε₁ rises through zero with an ε₂ under 2, or under 5 if that zero is sharp. The strongest peak of energy loss can lie far higher. Over 8 eV ε₁ often grazes zero, so the plasmon can be many eV wide, and another zero could have counted. Its energy hasn't been tested against measurement."], "values": {"unscreened_plasma_energy_of_free_electrons_eV": 2.51, "least_unscreened_plasma_energy_over_polarisations_eV": 1.69, "polarisation_of_plasmon_and_onset": "along c", "lowest_plasmon_eV": 22.93, "interband_onset_eV": null, "reflectance_percent": {"450 nm": 59, "550 nm": 57, "633 nm": 56, "650 nm": 56}, "permittivity_at_633_nm": {"ε1": 13, "ε2": 30}, "interband_ε2": {"0.5 eV": 46, "0.75 eV": 37, "1 eV": 34, "1.25 eV": 32, "1.5 eV": 31, "2 eV": 29, "3 eV": 23, "5 eV": 13}, "colour_CIELAB": {"L*": 80, "a*": -1, "b*": -2, "C*": 2}, "sunlight_absorbed_by_an_opaque_piece_percent": 42, "daylight_through_a_10_nm_film_percent": 13, "width_of_hyperbolic_range_eV": 0.0, "absorption_of_a_small_sphere_in_water_um2_per_um3": {"400 to 700 nm": 8.2, "700 to 1350 nm": 3.0}, "mean_interband_ε2_from_800_to_2500_nm": 35}, "structure": {"cell": {"a": 9.525, "c": 3.103}, "sites": [["Ta", "1a", 0, 0, 0], ["Ta", "6j", 0.0866, 0.3626, 0], ["Ru", "6k", 0.1535, 0.6397, 0.5], ["B", "2c", "1/3", "2/3", 0], ["B", "6k", 0.0653, 0.8464, 0.5]], "relaxed_in": "r²SCAN", "starting_structure": "a calculated one from the Materials Project"}, "ground_state": {"method": "r²SCAN", "program": "dft", "energy_above_hull_meV_per_atom": 0, "magnetic_order": "none"}, "notes_on_the_results": {"notes": ["The DFT code found the electrons' ground state again for the spectrum, with its own PAW datasets, at the structure that an earlier build had relaxed. The spectrum's ε₁ includes, at each photon energy, the part from the empty bands above those that are summed, and from the atoms' cores where their datasets allow that.", "The free electrons' plasma energy is 2.51 eV (1.7 across c and 3.6 along c). The plasmon is given for light polarised along c, where the crystal conducts best. That polarisation's ε₁ first rises through zero at 0.47 eV, but with an ε₂ of 68 that is too damped to count as a plasmon. The lowest zero that is sharp, or has little loss, is the plasmon at 22.93 eV.", "For light polarised along c, the ε₂ of the transitions between bands is already over 1 at 0.3 eV, the lowest energy that is looked at, so no onset is given. A clear window, in which it stays under 1 just above the plasmon, is looked for only where the plasmon lies under 5 eV.", "At 633 nm, depending on the polarisation, it reflects 56% across c and 54% along c, a contrast of 3 points by the unrounded values.", "The absorption of a small sphere of it in water has no strong, clear peak between 0.5 and 5 eV, but rises to 40 μm² per μm³ by 5 eV. The sphere's plasmon needs ε₁ near −3.5 and a small ε₂.", "From 2.55 eV to 4.14 eV, ε₁ is negative for one polarisation and positive for another, and that is the widest of several such stretches. But to count as hyperbolic it has to be larger in size than ε₂ in both, and no such range is 0.05 eV wide. Within that stretch it comes nearest at 2.71 eV, where ε is 4.8 + 28i across c and −5.1 + 30i along c."]}, "run_times": {"this_property": ["r²SCAN single point with independent-particle optics (21 atoms, 350 k-points, 145 empty bands, k·p interpolation between the k-points): 6.6 min on 16 vCPUs (Intel Xeon)."]}}